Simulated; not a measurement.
{"formula": "CaMgGe", "space_group": "Pnma", "property": "point defect", "of": {"defect": "Al on Mg's site"}, "method": {"name": "r²SCAN supercell at one k-point, searched from several starting structures in PBEsol, corrected for its size, and set against HSE06's band edges", "program": "VASP 6.6.1, with our DFT code for the band edges and the permittivity, and pydefect 0.10.1 for the correction", "known_error": "Twenty donors' levels were 0.15 eV from measured ones on average, but the seven deeper than 0.1 eV were 0.4 off and the worst 1.4; formation energies were 0.5 eV off for Schottky and Frenkel pairs, nearly all in halides, and a like calculation of neutral oxygen vacancies was 0.8 eV off."}, "notes": ["Charges from +1 to −1 were calculated, in a supercell of 48 atoms whose images lie 11.2 Å apart. There, at one mean-value k-point, away from Γ, VASP relaxed eight defect structures with PBEsol, and then, with r²SCAN, the best at each charge that the defect held. A relaxation stops, often at its first step in the second functional, once it is predicted to gain under 4 meV more in the first or 8 meV in the second, and that gain is counted. One that runs out of steps may have up to 50 meV left. The size correction (after Kumagai and Oba) uses a static permittivity of 24 to 28 by axis, from our DFT code's perturbation theory with r²SCAN. That functional gives this crystal a direct gap of only 0.28 eV, so the permittivity is a rough one, from a coarse k-mesh that avoids the points of high symmetry.", "Only the nearest neighbours are listed, so longer bonds may be left out."], "caution": "Some of these results are doubtful; see the notes after them.", "structure": {"cell": {"a": 7.5, "b": 4.439, "c": 8.33}, "sites": [["Ca", "4c", 0.0197, 0.25, 0.1805], ["Mg", "4c", 0.1428, 0.25, 0.5634], ["Ge", "4c", 0.2691, 0.25, 0.8856]], "relaxed_in": "r²SCAN", "starting_structure": "a calculated one from the Materials Project"}, "values": {"host_band_gap_eV": 0.29, "stable_charges": [1, 0], "further_charges_may_be_stable": true, "transition_levels": [{"charges": "+1/0", "above_valence_band_eV": 0.28, "below_conduction_band_eV": 0.01, "kind": "shallow donor"}], "formation_energy_with_fermi_level_at_valence_band_top_eV": {"+1": 0.12, "0": 0.4}, "formation_energy_with_fermi_level_in_mid_gap_eV": 0.27, "growth_for_these_energies": {"favours_the_defect": "most", "chemical_potentials_from_elements_at_0_K_eV": {"Al": -0.05, "Mg": -0.34}, "in_equilibrium_with": ["solid CaAl₂ from the Materials Project", "solid Ca₃Al₂Ge₃ from the Materials Project", "solid CaAl₂Ge₂ from the Materials Project"]}}, "ground_state": {"method": "r²SCAN", "program": "our DFT code", "energy_above_hull_meV_per_atom": 0, "magnetic_order": "none"}, "notes_on_the_results": {"notes": ["Aligned by the mean electrostatic potential, HSE06's valence-band top lies 0.08 eV below r²SCAN's, and its conduction-band bottom 0.02 eV above r²SCAN's, whose gap is 0.19 eV with the supercell's settings. Unless it is said below, a deep level stays put while those edges move, so its depth changes by that edge's shift.", "The level (+1/0) is shallow: no deeper state of its electron was found by a search that began in PBEsol, and a hydrogen-like model with a calculated band mass of 0.6 free-electron masses binds it by roughly 0.012 eV.", "At a charge of +1, it has 4 Ge at 2.64 to 2.77 Å, 2 Mg at 3.24 to 3.27 Å and 3 Ca at 3.31 Å, where Mg had 4 Ge at 2.75 to 2.85 Å, 2 Mg at 3.26 Å and 3 Ca at 3.31 Å.", "At a charge of −1 the extra electrons spread widely from each of the search's usual starting structures that settled in PBEsol, whose conduction band lies too low. So four distorted starting structures were relaxed again at a k-point where that band lies 0.24 eV higher. None gave a settled structure with those electrons localised in the gap. A DX centre isn't ruled out.", "The remaining notes are on the crystal's structure and ground state.", "Learned potentials relaxed some other structures of this formula and put them higher, and DFT didn't calculate them, so one may still be lower.", "In r²SCAN, a gap as narrow as this crystal's is often half the real one, or less."]}, "run_times": {"this_property": ["Our DFT code, r²SCAN single point (12 atoms, 45 k-points): 7 s on 4 vCPUs (AMD EPYC).", "Our DFT code, HSE06 single point with band energies, 2 runs (12 atoms, 54 k-points, bands at 4 k-points): 96 s to 2.0 min each on 16 vCPUs (AMD EPYC).", "Our DFT code, r²SCAN single point with band energies (12 atoms, 72 k-points, bands at 4 k-points): 12 s on 4 vCPUs (AMD EPYC).", "Our DFT code, r²SCAN DFPT permittivity and Born charges with their ground state (12 atoms, 45 k-points): 3.3 min on 16 vCPUs (AMD EPYC).", "Our DFT code, r²SCAN DFPT Γ-point phonons with their ground state (12 atoms, 45 k-points): 9.2 min on 16 vCPUs (AMD EPYC).", "pydefect, finite-size charge corrections, 7 runs: 1 to 2 s each on 4 vCPUs, summing to 10 s.", "Its runs, timed or not, include those on the perfect crystal, and any on an element, but not those behind its hull of competing phases."]}}